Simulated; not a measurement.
{"formula": "SrGeV2O8", "space_group": "C2/m", "property": "electric field gradients and quadrupole couplings", "method": {"name": "r²SCAN", "program": "dft", "known_error": "In our tests on 74 crystals, 83 quadrupole couplings of various elements lay typically 10% from the measured ones, and within 25% four times in five, though small ones can be far off."}, "notes": ["The gradients are for atoms at rest. Vzz is the tensor's principal value of largest size. A coupling is the size of eQVzz/h, for the isotope's tabulated quadrupole moment Q (Stone, IAEA, INDC(NDS)-0833, 2021). A site's number counts its element's sites in the structure's order.", "The remaining notes are on the crystal's structure and ground state.", "In our tests on thirteen oxides of pentavalent V, the gap in r²SCAN was from 13% narrower than the measured one to 30% wider, and more often wider."], "caution": "The crystal's structure or ground state is in some doubt; see the notes after the results.", "structure": {"cell": {"a": 8.369, "b": 5.515, "c": 7.156, "beta": 92.83}, "sites": [["Sr", "2a", 0, 0, 0], ["Ge", "2c", 0, 0, 0.5], ["V", "4i", 0.3696, 0, 0.7102], ["O", "4i", 0.2214, 0, 0.5422], ["O", "4i", 0.3025, 0, 0.9228], ["O", "8j", 0.0162, 0.2351, 0.3101]], "relaxed_in": "r²SCAN", "starting_structure": "a calculated one, made by putting other elements into a structure from the Materials Project or the Crystallography Open Database and relaxing it with the learned potential PET-OMat"}, "values": {"sites": {"Sr": {"Vzz_1e21_V_per_m2": -9.55, "asymmetry": 0.44, "isotope": "87Sr", "quadrupole_coupling_size_MHz": 70.4, "highest_NQR_line_MHz": 11.5}, "Ge": {"Vzz_1e21_V_per_m2": -0.84, "asymmetry": 0.0, "isotope": "73Ge", "quadrupole_coupling_size_MHz": 3.99, "highest_NQR_line_MHz": 0.665}, "V": {"Vzz_1e21_V_per_m2": 1.28, "asymmetry": 0.16, "Vzz_axis": "along a", "isotope": "51V", "quadrupole_coupling_size_MHz": 1.61, "highest_NQR_line_MHz": 0.344}, "O1": {"Vzz_1e21_V_per_m2": 5.9, "asymmetry": 0.1, "isotope": "17O", "quadrupole_coupling_size_MHz": 3.65, "highest_NQR_line_MHz": 1.09}, "O2": {"Vzz_1e21_V_per_m2": 0.49, "asymmetry": 0.03, "isotope": "17O", "quadrupole_coupling_size_MHz": 0.306, "highest_NQR_line_MHz": 0.092}, "O3": {"Vzz_1e21_V_per_m2": 6.99, "asymmetry": 0.21, "isotope": "17O", "quadrupole_coupling_size_MHz": 4.33, "highest_NQR_line_MHz": 1.29}}}, "ground_state": {"method": "r²SCAN", "program": "dft", "energy_above_hull_meV_per_atom": 5, "magnetic_order": "none"}, "notes_on_the_results": {"notes": ["By Löwdin's projections, V's d orbitals hold 3.25 electrons, and dxy + dx²−y² − (dxz + dyz)/2 − dz² is +0.03, with z along the axis of Vzz. These counts move charge from anions to cations, so they compare only between sites with like neighbours, and to about 0.03 electron. A positive imbalance makes Vzz more positive, but uneven p orbitals, which aren't counted, often outweigh it.", "The remaining notes are on the crystal's structure and ground state.", "The crystal lies 5 meV per atom above another structure of this formula, one built by analogy with a form of SrGeP₂O₈, in space group C2/c."]}, "run_times": {"this_property": ["r²SCAN single point with electric field gradients (12 atoms, 240 k-points): 16 s on 4 vCPUs (AMD EPYC).", "r²SCAN single point (12 atoms, 240 k-points): 23 s on 4 vCPUs (AMD EPYC).", "Together these used 2.6 vCPU-minutes."]}}